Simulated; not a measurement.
{"formula": "C8H20N6NiS2", "space_group": "P-1", "property": "band gap under pressure", "method": {"name": "r²SCAN+rVV10, from cells of slightly less and more volume with the shape and atoms relaxed, at 0 K", "program": "dft", "known_error": "In our tests of r²SCAN on nine mostly stiff crystals without moments, the gap's dE/d ln V was on average 1.0 eV from the measured one and its dE/dP 7 meV per GPa, though a soft crystal's error per GPa can be many times that."}, "caution": "Some of these results are doubtful; see the notes after them.", "structure": {"cell": {"a": 5.578, "b": 7.397, "c": 7.882, "alpha": 90.24, "beta": 93.1, "gamma": 95.39}, "sites": [["Ni", "1a", 0, 0, 0], ["C", "2i", 0.1161, 0.1432, 0.684], ["C", "2i", 0.1691, 0.6922, 0.1713], ["C", "2i", 0.3266, 0.6171, 0.6731], ["C", "2i", 0.3606, 0.1275, 0.273], ["N", "2i", 0.0944, 0.8749, 0.2077], ["N", "2i", 0.2914, 0.9619, 0.3159], ["N", "2i", 0.4823, 0.7716, 0.6193], ["H", "2i", 0.0182, 0.6067, 0.112], ["H", "2i", 0.0664, 0.2119, 0.5665], ["H", "2i", 0.1643, 0.0084, 0.6533], ["H", "2i", 0.1618, 0.657, 0.7271], ["H", "2i", 0.2271, 0.6312, 0.2909], ["H", "2i", 0.2683, 0.2194, 0.7517], ["H", "2i", 0.2771, 0.5268, 0.5642], ["H", "2i", 0.3181, 0.7059, 0.087], ["H", "2i", 0.4206, 0.8394, 0.5144], ["H", "2i", 0.4223, 0.5411, 0.769], ["S", "2i", 0.2489, 0.225, 0.0879]], "relaxed_in": "r²SCAN+rVV10", "starting_structure": "a measured one from the Crystallography Open Database"}, "values": {"gap_slope_with_pressure_meV_per_GPa": null, "gap_slope_with_log_volume_eV": null, "least_direct_gap_slope_with_log_volume_eV": null, "hydrostatic_bulk_modulus_GPa": null}, "ground_state": {"method": "r²SCAN+rVV10", "program": "dft", "energy_above_hull_meV_per_atom": 200, "band_gap_eV": 1.74, "magnetic_order": "none"}, "notes_on_the_results": {"notes": ["Under pressure the cell's shape doesn't follow smoothly, so the numbers that follow may be far off, and don't count as results. With 2% less and more volume (steps of 0.02 in ln V), and the shape and atoms relaxed, the pressure changes by +0.31 and −0.26 GPa, which is a bulk modulus of 14.3 GPa. Each 1% of volume changes a by 0.35%, b by 0.47% and c by 0.22%, and the angles too. The r²SCAN+rVV10 gap changes by +3 meV when squeezed and by −3 meV when stretched, so dE/d ln V is −0.14 eV and dE/dP is 9.9 meV per GPa. The least direct gap changes by +5 meV when squeezed and by −4 meV when stretched, so its dE/d ln V is −0.22 eV and its dE/dP is 15.6 meV per GPa.", "The remaining notes are on the crystal's structure and ground state.", "Its volume ends 6% smaller than in the measured structure from which it began. The calculation leaves out thermal and zero-point expansion.", "In our tests on crystals of molecules, so narrow a gap in r²SCAN+rVV10 was typically 40 to 50% narrower than HSE06's."]}, "run_times": {"this_property": ["r²SCAN+rVV10 relaxation in a fixed cell, 11 runs (37 atoms, 126 k-points): from 11 s (1 step) to 80 s (8 steps) on 16 vCPUs, summing to 6.7 min.", "r²SCAN+rVV10 single point with band energies, 3 runs (37 atoms, 36 k-points): from 7 s (bands at 69 k-points) to 8 s (bands at 68 k-points) on 16 vCPUs (AMD EPYC), summing to 22 s.", "Together these used 1.9 vCPU-hours."]}}